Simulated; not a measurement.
{"material": "amorphous SiO₂/largely crystalline HfO₂ with an oxide layer of 75% Ti and 25% Ho", "family": "dipole layers between amorphous silica and largely crystalline hafnia", "design": {"dopant": "Ho", "codopant": "Ti", "share": 75}, "added_cations_1e14_per_cm2": {"Ho": 1.81, "Ti": 5.44}, "method": "Learned potentials made this structure. NEP89 quenched the two films, and PET-MAD relaxed them, and then, with every mass set to 25 u, melted the middle of the stack at 5000 K, held it at 3200 K for 4.5 ps, cooled it to 1400 K in 9 ps and then to 100 K, and relaxed it. r²SCAN in our DFT code at 500 eV (PAW, Γ point, dipole correction) then relaxed it for up to 12 steps, towards 0.12 eV/Å. Atoms tagged 0 stayed where the potentials put them, and those tagged 2 moved as one body. The undoped stacks' and crystalline oxides' values were calculated beforehand in our DFT code, with the same PAW files. A threshold shift is the vacuum step of a blank, which is the same stack with a layer of HfO₂, less this stack's. The learned potential is poor for open 4f shells, so it melted Y in place of Ho, and only the DFT relaxation tells the two apart. There Ho is trivalent, with its 4f electrons held in the core, so their levels are left out of the gap.", "check_against_measurements": "This method missed its check: for six elements, differences between mean shifts were 0.32 V off, where 0.25 was allowed and predicting no change gives 0.44. That supports a large change's direction, and not its size. The other quantities are unchecked. No measured shift was compared for Ho. Measured with Ti alone, in other stacks: about +0.25 V for 1 nm of its oxide (Maeng et al., Applied Physics Letters 96, 082905, 2010).", "limits": "There is no silicon channel, gate metal or fixed charge, and the layer was put at the interface by hand. The potentials have no explicit long-range electrostatics. PET-MAD's energies favour large dipoles more than r²SCAN's do, so it probably exaggerates differences between layers. The slab's free faces can set its gap. The melt's height is fixed by an assumed volume for each oxide, which the added thickness mostly repeats.", "note": "This is one small glass. Its step scatters from glass to glass by 0.6 to 1.2 V, depending on the layer, so only the mean of many is a prediction. A state's shares are as our DFT code divides it among the atoms, and another division would give other shares.", "caution": "Some of these results are doubtful; see the notes after them.", "zero_of_the_shifts": "The blank only adds HfO₂ to HfO₂, which should shift nothing, yet its vacuum step lies 0.26 ± 0.05 V from that of the stack with no layer, for an unknown cause. So the zero of these shifts is unsure by about that much, and those from the blank were mostly more negative than the measured ones. This layer's mean shift is negative from the blank and positive from the stack with no layer, so the calculation doesn't show which way it moves a threshold.", "threshold_shift_of_all_cells_V": {"mean": -0.212, "standard_error": 0.063, "cells": 127, "mean_from_the_stack_with_no_layer": 0.057}, "r2SCAN": {"vacuum_step_hafnia_less_silica_eV": -1.039, "slab_gap_eV": 3.235, "highest_filled_state_shares": {"O": 0.95, "Si": 0.0, "Hf": 0.04, "Ho": 0.0, "Ti": 0.0}, "lowest_empty_state_shares": {"O": 0.21, "Si": 0.01, "Hf": 0.01, "Ho": 0.0, "Ti": 0.76}, "threshold_shift_V": -0.752, "largest_force_left_eV_per_angstrom": 0.201, "dopants": {"Ho": {"effective_coordination_number": 5.11, "oxygen_bond_angstrom": 2.231, "share_of_its_oxygens_on_Si": 0.18, "share_of_its_oxygens_on_Hf": 0.73}, "Ti": {"effective_coordination_number": 4.3, "oxygen_bond_angstrom": 1.874, "share_of_its_oxygens_on_Si": 0.31, "share_of_its_oxygens_on_Hf": 0.65}}, "Si_O_Si_bridges": 44, "oxygens_on_one_Si": 8, "O_O_bonds": 0}, "structure_from_the_learned_potentials": {"cell_angstrom": [10.5, 10.5, 29.0], "elements": "O O Si O Si O Si O O O O Si O Si O O Si O O O O O O Si O O O O Si O O O Si Si Si O O Si O O Si O Si O O Si Si O O Si O Si Si O Si Si O O O O O O O O O O O Si O O Si Si Hf O O Hf O Hf Hf O O O O O O Hf O Hf O O O O O Hf Hf O Hf Hf O O Hf Hf O O Hf Hf Hf O O Hf O Hf O O O O O O Hf Hf O O O Hf O Hf O O O O O O O O O O O O Hf O O O Hf Hf Ho O Ti Ti Ti O O O Ho O Ti O O O O O O O O Ti O Ti O", "tags": "11100011000100101010111111001111011110100100110001010000101110011011010122222211221222221121222212211121121121211122221212121121112111112112112111111111111111111111111", "positions_angstrom": [[7.384, 3.272, 10.655], [3.145, 5.91, 9.777], [0.294, 6.422, 10.999], [10.055, 2.446, 8.998], [4.059, 4.326, 6.048], [10.076, 6.903, 7.84], [3.004, 6.877, 11.108], [7.392, 1.412, 12.372], [9.13, 8.247, 5.961], [6.52, 6.773, 7.803], [8.006, 0.011, 5.893], [3.131, 10.046, 11.329], [5.602, 4.932, 5.982], [1.937, 6.441, 5.74], [0.914, 7.366, 9.793], [5.473, 0.71, 6.631], [5.703, 6.49, 10.992], [7.048, 4.171, 8.035], [7.025, 6.842, 11.908], [9.766, 10.467, 7.746], [8.9, 0.486, 10.248], [5.608, 7.762, 9.95], [3.963, 0.558, 10.319], [3.916, 1.828, 9.313], [5.401, 2.487, 9.11], [9.658, 7.246, 11.793], [3.003, 5.303, 5.202], [2.064, 6.485, 7.366], [8.495, 0.379, 11.807], [5.6, 3.444, 12.781], [1.237, 4.298, 8.837], [3.122, 4.203, 14.225], [3.913, 1.186, 6.475], [8.219, 7.852, 11.402], [6.385, 3.745, 9.464], [3.173, 3.176, 9.845], [1.663, 6.356, 11.894], [9.46, 9.825, 6.256], [5.767, 5.113, 10.129], [7.665, 1.368, 8.088], [1.809, 9.397, 5.998], [8.144, 7.914, 9.769], [6.841, 5.403, 6.98], [6.835, 9.361, 8.007], [8.081, 9.334, 12.065], [0.255, 3.593, 9.917], [6.793, 7.977, 8.862], [0.389, 10.054, 5.472], [3.007, 0.001, 5.765], [0.419, 8.85, 16.035], [3.948, 2.685, 5.756], [2.828, 4.533, 8.978], [1.074, 7.456, 8.201], [0.328, 6.162, 5.435], [9.141, 1.09, 8.762], [9.542, 6.713, 6.313], [1.533, 1.517, 13.48], [3.537, 4.511, 7.529], [1.589, 0.154, 11.19], [6.397, 0.716, 18.313], [10.144, 4.973, 10.592], [3.166, 1.264, 7.92], [1.465, 8.93, 7.56], [4.252, 2.307, 15.399], [3.058, 8.489, 10.834], [2.218, 7.992, 5.236], [9.538, 2.528, 15.117], [7.084, 3.038, 12.258], [8.254, 5.712, 6.2], [0.741, 2.724, 11.213], [6.946, 0.243, 7.137], [0.875, 1.333, 12.005], [9.846, 8.765, 23.36], [2.842, 2.268, 21.792], [8.091, 4.672, 23.787], [8.095, 0.858, 22.272], [9.84, 2.27, 21.789], [4.593, 0.858, 22.275], [4.657, 4.766, 18.155], [8.097, 1.209, 20.224], [2.842, 7.516, 21.775], [1.094, 9.91, 23.792], [8.118, 3.946, 13.153], [8.097, 9.914, 23.793], [9.844, 4.988, 21.972], [6.345, 8.766, 23.364], [6.343, 10.242, 21.983], [1.096, 6.103, 22.255], [2.95, 3.548, 17.786], [4.569, 1.044, 20.105], [4.591, 9.913, 23.798], [9.924, 0.884, 18.251], [9.849, 7.516, 21.772], [2.844, 3.521, 23.373], [6.343, 3.524, 23.368], [8.092, 2.228, 23.744], [2.85, 2.392, 19.651], [9.842, 3.522, 23.371], [9.845, 10.242, 21.977], [2.699, 0.763, 18.353], [4.575, 10.145, 18.48], [8.272, 5.085, 18.276], [4.595, 2.226, 23.748], [4.55, 3.572, 19.805], [6.355, 7.61, 19.627], [1.094, 0.857, 22.271], [9.726, 2.375, 19.633], [3.121, 8.68, 18.009], [1.094, 7.467, 23.731], [9.884, 7.739, 19.643], [1.094, 4.666, 23.789], [1.006, 4.979, 18.28], [8.018, 8.286, 16.202], [4.794, 0.156, 16.453], [6.344, 4.989, 21.967], [8.097, 7.474, 23.726], [6.339, 2.268, 21.788], [2.846, 4.986, 21.975], [2.939, 7.531, 19.673], [8.095, 6.106, 22.253], [6.357, 6.063, 18.163], [4.595, 4.67, 23.789], [7.904, 3.643, 19.655], [2.844, 8.764, 23.363], [1.022, 1.088, 20.168], [8.044, 9.74, 17.446], [1.09, 2.223, 23.745], [4.578, 6.259, 19.994], [1.167, 3.558, 19.738], [10.278, 9.057, 17.56], [6.346, 7.519, 21.774], [1.049, 4.674, 16.325], [9.898, 6.319, 18.222], [1.966, 9.466, 16.0], [7.532, 0.683, 16.107], [0.932, 7.334, 15.842], [4.598, 7.473, 23.726], [4.98, 5.03, 16.017], [6.364, 2.277, 19.668], [2.844, 10.241, 21.979], [4.194, 7.742, 15.53], [4.65, 8.792, 20.017], [4.594, 6.105, 22.254], [2.309, 3.34, 15.828], [3.304, 0.271, 14.826], [9.801, 3.754, 18.088], [6.051, 1.582, 16.492], [0.999, 10.453, 18.637], [8.215, 3.78, 14.981], [9.893, 0.818, 12.602], [2.869, 6.197, 17.938], [5.986, 3.155, 17.768], [6.283, 7.071, 16.147], [8.114, 6.363, 20.089], [4.848, 3.84, 14.501], [4.38, 6.521, 11.923], [8.185, 8.804, 19.364], [3.659, 10.147, 12.829], [10.109, 9.887, 15.077], [6.077, 8.673, 17.868], [8.0, 5.171, 16.181], [1.089, 8.939, 19.753], [1.428, 1.532, 15.892], [2.745, 7.639, 16.466], [6.658, 2.951, 15.179], [0.066, 1.148, 14.729], [1.184, 6.36, 20.065]]}, "structure_after_r2SCAN": {"cell_angstrom": [10.5, 10.5, 29.0], "elements": "O O Si O Si O Si O O O O Si O Si O O Si O O O O O O Si O O O O Si O O O Si Si Si O O Si O O Si O Si O O Si Si O O Si O Si Si O Si Si O O O O O O O O O O O Si O O Si Si Hf O O Hf O Hf Hf O O O O O O Hf O Hf O O O O O Hf Hf O Hf Hf O O Hf Hf O O Hf Hf Hf O O Hf O Hf O O O O O O Hf Hf O O O Hf O Hf O O O O O O O O O O O O Hf O O O Hf Hf Ho O Ti Ti Ti O O O Ho O Ti O O O O O O O O Ti O Ti O", "tags": "11100011000100101010111111001111011110100100110001010000101110011011010122222211221222221121222212211121121121211122221212121121112111112112112111111111111111111111111", "positions_angstrom": [[7.567, 3.21, 10.487], [3.183, 5.876, 9.76], [0.338, 6.381, 10.996], [10.055, 2.446, 8.998], [4.059, 4.326, 6.048], [10.076, 6.903, 7.84], [3.039, 6.841, 11.085], [7.43, 1.225, 12.138], [9.13, 8.247, 5.961], [6.52, 6.773, 7.803], [8.006, 0.011, 5.893], [3.152, 9.99, 11.324], [5.602, 4.932, 5.982], [1.937, 6.441, 5.74], [0.929, 7.335, 9.789], [5.473, 0.71, 6.631], [5.725, 6.415, 10.978], [7.048, 4.171, 8.035], [7.075, 6.698, 11.864], [9.766, 10.467, 7.746], [9.015, 0.351, 10.192], [5.63, 7.719, 9.964], [3.996, 0.508, 10.325], [3.935, 1.787, 9.326], [5.429, 2.429, 9.131], [9.696, 7.182, 11.79], [3.003, 5.303, 5.202], [2.064, 6.485, 7.366], [8.577, 0.192, 11.726], [5.965, 3.398, 12.649], [1.269, 4.257, 8.843], [3.489, 3.656, 13.93], [3.913, 1.186, 6.475], [8.247, 7.729, 11.378], [6.419, 3.692, 9.443], [3.206, 3.14, 9.857], [1.709, 6.305, 11.877], [9.46, 9.825, 6.256], [5.78, 5.022, 10.146], [7.665, 1.368, 8.088], [1.809, 9.397, 5.998], [8.155, 7.862, 9.75], [6.841, 5.403, 6.98], [6.835, 9.361, 8.007], [8.087, 9.197, 12.05], [0.258, 3.579, 9.909], [6.793, 7.977, 8.862], [0.389, 10.054, 5.472], [3.007, 0.001, 5.765], [0.739, 7.979, 15.668], [3.948, 2.685, 5.756], [2.856, 4.493, 8.988], [1.074, 7.456, 8.201], [0.328, 6.162, 5.435], [9.141, 1.09, 8.762], [9.542, 6.713, 6.313], [1.447, 1.626, 13.499], [3.537, 4.511, 7.529], [1.65, 0.173, 11.233], [6.919, -0.22, 17.949], [10.16, 4.955, 10.573], [3.166, 1.264, 7.92], [1.465, 8.93, 7.56], [4.399, 1.571, 15.099], [3.058, 8.451, 10.782], [2.218, 7.992, 5.236], [9.81, 1.871, 15.193], [7.362, 2.862, 12.068], [8.254, 5.712, 6.2], [0.707, 2.694, 11.203], [6.946, 0.243, 7.137], [0.874, 1.332, 12.015], [10.33, 7.72, 22.974], [3.326, 1.223, 21.405], [8.575, 3.627, 23.401], [8.578, -0.188, 21.886], [10.324, 1.225, 21.402], [5.077, -0.188, 21.889], [5.046, 3.829, 17.85], [8.604, 0.175, 19.826], [3.326, 6.47, 21.389], [1.578, 8.864, 23.406], [8.577, 3.481, 12.953], [8.581, 8.869, 23.407], [10.328, 3.943, 21.586], [6.828, 7.721, 22.978], [6.826, 9.197, 21.597], [1.579, 5.058, 21.869], [3.283, 2.688, 17.438], [5.062, 0.049, 19.739], [5.074, 8.868, 23.412], [10.477, -0.078, 17.796], [10.333, 6.471, 21.386], [3.328, 2.476, 22.987], [6.827, 2.479, 22.982], [8.575, 1.183, 23.358], [3.303, 1.404, 19.248], [10.326, 2.477, 22.984], [10.329, 9.197, 21.59], [3.262, -0.179, 17.896], [5.1, 9.203, 18.151], [8.685, 4.103, 18.007], [5.079, 1.181, 23.362], [5.019, 2.554, 19.417], [6.834, 6.653, 19.283], [1.578, -0.188, 21.884], [10.23, 1.35, 19.269], [3.8, 7.685, 17.638], [1.578, 6.422, 23.345], [10.338, 6.742, 19.249], [1.578, 3.621, 23.402], [1.469, 3.967, 17.984], [8.308, 7.485, 15.669], [5.398, -0.67, 16.08], [6.828, 3.944, 21.581], [8.58, 6.428, 23.34], [6.823, 1.223, 21.402], [3.329, 3.941, 21.588], [3.408, 6.576, 19.295], [8.578, 5.061, 21.867], [6.782, 5.153, 17.848], [5.079, 3.625, 23.403], [8.392, 2.649, 19.39], [3.327, 7.719, 22.977], [1.553, 0.024, 19.735], [8.426, 8.771, 17.075], [1.573, 1.178, 23.359], [4.988, 5.241, 19.608], [1.611, 2.521, 19.444], [10.477, 8.019, 17.135], [6.83, 6.474, 21.388], [1.389, 3.896, 15.998], [10.327, 5.336, 17.866], [2.185, 8.649, 16.181], [8.155, -0.131, 15.792], [1.415, 6.593, 15.229], [5.081, 6.428, 23.34], [5.399, 4.242, 15.772], [6.867, 1.312, 19.317], [3.328, 9.196, 21.593], [4.519, 6.959, 15.182], [5.151, 7.823, 19.694], [5.078, 5.06, 21.867], [2.462, 2.559, 15.207], [3.616, -0.533, 14.946], [10.246, 2.793, 17.803], [6.641, 0.731, 16.15], [1.505, 9.456, 18.091], [8.546, 3.071, 14.743], [9.961, 0.591, 12.569], [3.255, 5.3, 17.557], [6.551, 2.277, 17.427], [6.636, 6.224, 15.837], [8.577, 5.357, 19.729], [5.147, 3.125, 14.32], [4.407, 6.496, 11.906], [8.616, 7.796, 19.01], [3.644, 9.978, 12.839], [10.612, 9.086, 14.661], [6.552, 7.749, 17.513], [8.34, 4.4, 15.925], [1.576, 7.902, 19.17], [1.735, 0.612, 15.639], [3.116, 6.72, 16.147], [7.0, 2.112, 14.81], [0.234, 0.46, 14.647], [1.652, 5.356, 19.694]]}, "notes_on_the_results": {"known_limit": "Where our DFT code holds a lanthanide's 4f shell in the core, it uses pslibrary's PAW files with an added f projector. That projector was set by agreement with VASP, so a repeat in VASP isn't wholly independent. "}, "run_times": ["melt and quench of 2 cells with the learned potential PET-MAD, 64 runs (167 atoms): 1,998 to 6,622 s each on 4 vCPUs (AMD EPYC, Intel Xeon).", "r²SCAN relaxation in our DFT code, 128 runs (167 atoms): 124 to 1,223 s each on 16 vCPUs (AMD EPYC, Intel Xeon).", "HSE06 single point in our DFT code, 4 runs (167 atoms): 518 to 1,206 s each on 16 vCPUs (AMD EPYC, Intel Xeon)."]}